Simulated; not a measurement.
{"formula": "WSeS", "space_group": "P-6m2", "property": "infrared spectrum", "method": {"name": "r²SCAN+rVV10, from the harmonic vibrations at Γ and the Born charges, with the response to a field in r²SCAN", "program": "dft", "known_error": "In our tests of r²SCAN on 200 measured infrared and Raman lines of 41 crystals, half of the frequencies were within 1.6% and nine in ten within 7%, soft ones worst, but no intensity was compared with a measurement."}, "notes": ["By symmetry, the optical modes are 2A1′ + 2E″, seen in Raman spectra alone; 3A2″, seen in infrared spectra alone; and 3E′, seen in both Raman and infrared spectra.", "Only a few kinds of bond are examined in naming a mode's motion, so it may also stretch others.", "The lines are at their harmonic, transverse frequencies. Stability away from Γ wasn't calculated. Intensities are areas, averaged over directions and for a mole of the formula as it's written. A relative one has the largest as 100, and is null where symmetry forbids the line. Brackets give the direction of the field that is absorbed. Only the main shares of the kinetic energy are given.", "The values leave out spin–orbit coupling.", "The remaining notes are on the crystal's structure and ground state.", "With spin–orbit coupling a gap in r²SCAN+rVV10 is usually too narrow, so it needn't be nearer the real one than the gap without."], "caution": "The crystal's structure or ground state is in some doubt; see the notes after the results.", "values": {"infrared_active_lines": 6, "strongest_line_cm-1": 252, "its_intensity_km_per_mol": 15.0, "total_intensity_km_per_mol": 21.1, "highest_polar_longitudinal_frequency_cm-1": 429, "lines": [{"frequency_cm-1": 24, "symmetry": "E′ (⊥ c)", "relative_intensity": 0, "raman_active": true, "kinetic_energy": "W 66%, Se 19%"}, {"frequency_cm-1": 41, "symmetry": "A2″ (∥ c)", "relative_intensity": 0, "raman_active": false, "kinetic_energy": "W 67%, Se 19%"}, {"frequency_cm-1": 177, "symmetry": "E″", "relative_intensity": null, "raman_active": true, "kinetic_energy": "Se 100%", "motion": "stretches W–Se"}, {"frequency_cm-1": 252, "symmetry": "E′ (⊥ c)", "relative_intensity": 100, "raman_active": true, "kinetic_energy": "Se 54%, W 46%", "motion": "stretches W–Se"}, {"frequency_cm-1": 255, "symmetry": "A1′", "relative_intensity": null, "raman_active": true, "kinetic_energy": "Se 100%", "motion": "stretches W–Se"}, {"frequency_cm-1": 290, "symmetry": "E″", "relative_intensity": null, "raman_active": true, "kinetic_energy": "S 100%", "motion": "stretches W–S"}, {"frequency_cm-1": 315, "symmetry": "A2″ (∥ c)", "relative_intensity": 9, "raman_active": false, "kinetic_energy": "Se 54%, W 46%", "motion": "stretches W–Se"}, {"frequency_cm-1": 346, "symmetry": "E′ (⊥ c)", "relative_intensity": 18, "raman_active": true, "kinetic_energy": "S 74%, W 26%", "motion": "stretches W–S"}, {"frequency_cm-1": 420, "symmetry": "A1′", "relative_intensity": null, "raman_active": true, "kinetic_energy": "S 100%", "motion": "stretches W–S"}, {"frequency_cm-1": 429, "symmetry": "A2″ (∥ c)", "relative_intensity": 13, "raman_active": false, "kinetic_energy": "S 75%, W 25%", "motion": "stretches W–S"}]}, "structure": {"cell": {"a": 3.232, "c": 12.826}, "sites": [["W", "1a", 0, 0, 0], ["W", "1d", "1/3", "2/3", 0.5], ["Se", "2g", 0, 0, 0.3682], ["S", "2h", "1/3", "2/3", 0.1203]], "relaxed_in": "r²SCAN+rVV10", "starting_structure": "a calculated one from the Alexandria database"}, "ground_state": {"method": "r²SCAN+rVV10", "program": "dft", "energy_above_hull_meV_per_atom": 13, "magnetic_order": "none"}, "notes_on_the_results": {"notes": ["The Born charges, as means over directions and each element's atoms, are −0.65 for W, 0.46 for Se and 0.20 for S. A line's dipole needn't follow from the mean Born charges, since their principal values run from −1.15 to −0.36 for W.", "The remaining notes are on the crystal's structure and ground state.", "The crystal's relaxation began in space group P3m1 with 6 atoms in the primitive cell, and ended within 0.03 Å of the higher symmetry of space group P-6m2.", "At its size, the gap in r²SCAN+rVV10 is typically 20 to 40% too narrow, by our tests, and can be under half the real one."]}, "run_times": {"this_property": ["r²SCAN+rVV10 finite-difference Γ-point phonons with their ground state (6 atoms, 300 k-points): 34 s on 16 vCPUs (AMD EPYC).", "r²SCAN DFPT permittivity and Born charges with their ground state (6 atoms, 300 k-points, further k-points of its own for the field's response): 14 s on 16 vCPUs (AMD EPYC).", "Together these used 13 vCPU-minutes."]}}